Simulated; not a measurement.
{"material": "AlN with Y on 16.7% of the cation sites, with the dopants in quasi-random arrangement 3, stress-free", "series": ["AlN with 8 Y on cation sites, in a cell of 48 formula units, stress-free: the dopants' arrangement changes", "AlN with 8 X on cation sites, in a cell of 48 formula units, with the dopants in quasi-random arrangement 3, stress-free: the element X changes", "AlN with n Y on cation sites, in a cell of 48 formula units, with the dopants in quasi-random arrangement 3, stress-free: the number n changes"], "method": "Plane-wave PAW DFT in our DFT code, with static nuclei, in a neutral periodic cell of 48 formula units, Al40Y8N48. Structures were searched with the learned potential PET-MAD, which also proposed the steps, and relaxed on r²SCAN+rVV10's forces at the k-point (¼, ¼, ¼). Values in r²SCAN, PBEsol and LDA are each relaxed again in that functional, on its own lattice, and HSE06's are single points on the r²SCAN+rVV10 structures. Energies, gaps and charges are taken on four k-points that include Γ, after a search for lower electronic states, which also tries spin in the main method, and in the others if the gap is narrow. A gap is between the last filled and the first empty level there, a defect's included. The smooth cutoff is centred at 570 eV, or 510 eV in HSE06. The cell's size and c/a are free, and it keeps its hexagonal or cubic shape. The cations are in one fixed quasi-random arrangement. VASP 6.6.1 repeated the r²SCAN+rVV10 points at (¼, ¼, ¼) and 600 eV. Coordinations are Hoppe's effective ones, with their weighted bond lengths. The layered structure is the wurtzite's own cell, relaxed with each column's mean buckling held at zero, so it needn't be a minimum. Rock salt and zinc blende have a quasi-random arrangement of their own. Two cells' levels are lined up by the mean electrostatic potential at their N atoms. There is no vibrational, surface or interface energy.", "known_errors": ["The checks against measurements give mean differences, for r²SCAN+rVV10 unless another method is named. Our marks were set beforehand. A value's is in brackets, and changes between compositions or stresses have to be within 50% of their size, with 80% going the right way.", "The lattice constant a, against AlScN and GaScN films: 0.8% off on 13 values (mark 1%); the changes are 31% off; 9 of 9 go the right way. This met our marks.", "The ratio c/a, against AlScN, AlBN, GaScN and ZnMgO films: 0.9% off on 20 values (mark 1.5%); the changes are 33% off; 12 of 12 go the right way. This met our marks.", "The HSE06 gap, against AlScN, AlBN, AlYN and ZnMgO films: 12% off on 13 values (mark 10%); the changes are 39% off; 7 of 8 go the right way. This missed our marks.", "The dopant's share past which rock salt is lower than wurtzite, against where it first appears in films: 33% off on 4 values (mark 25%). This missed our marks. It's 49% against 35 to 40% in AlScN, 37% against 58% in ZnMgO, and 19% against 30% in AlCrN.", "Other dopants weren't checked, nor the effects of vacancies or strain.", "VASP's r²SCAN+rVV10 differs by 1% on 7 energies (of 339 meV per formula unit on average).", "In undoped crystals, on 33 energies (of 350 meV per formula unit on average), the differences from the RPA are 3% for r²SCAN+rVV10, 5% for r²SCAN, 9% for PBEsol, 6% for LDA and 4% for HSE06.", "A doped cell's stress-free phases are searched twice, the second time harder. So a lower form may remain.", "Another quasi-random arrangement of the dopants changed 36 energies between phases by 5% on average, and 27 meV per formula unit at most."], "energy_over_the_wurtzite_phase_meV_per_formula_unit": {"layered hexagonal (held flat)": {"r²SCAN+rVV10": 218.0, "r²SCAN": 226.4, "PBEsol": 176.0, "LDA": 176.2, "HSE06": 211.5, "r²SCAN+rVV10 in VASP": 216.8, "methods_agree_on_the_sign": "yes"}, "rock salt": {"r²SCAN+rVV10": 338.5, "r²SCAN": 379.3, "PBEsol": 241.1, "LDA": 233.7, "HSE06": 334.4, "r²SCAN+rVV10 in VASP": 335.9, "methods_agree_on_the_sign": "yes"}, "zinc blende": {"r²SCAN+rVV10": 58.9, "r²SCAN": 58.9, "PBEsol": 56.5, "LDA": 57.4, "HSE06": 63.7, "r²SCAN+rVV10 in VASP": 59.1, "methods_agree_on_the_sign": "yes"}}, "lowest_of_these": {"r²SCAN+rVV10": "wurtzite", "r²SCAN": "wurtzite", "PBEsol": "wurtzite", "LDA": "wurtzite", "HSE06": "wurtzite", "r²SCAN+rVV10 in VASP": "wurtzite"}, "changes": {"from": "AlN with Y on 16.7% of the cation sites, stress-free", "the wurtzite phase's own energy, in meV per formula unit": {"r²SCAN+rVV10": 18.9, "r²SCAN": 18.8, "PBEsol": 16.3, "LDA": 16.9, "HSE06": 18.7, "methods_agree_on_the_sign": "yes"}, "the layered hexagonal (held flat) phase's energy over the wurtzite phase's, in meV per formula unit": {"r²SCAN+rVV10": -19.3, "r²SCAN": -19.4, "PBEsol": -15.0, "LDA": -15.8, "HSE06": -18.5, "methods_agree_on_the_sign": "yes"}, "the rock salt phase's energy over the wurtzite phase's, in meV per formula unit": {"r²SCAN+rVV10": -26.9, "r²SCAN": -26.7, "PBEsol": -23.8, "LDA": -24.9, "HSE06": -26.7, "methods_agree_on_the_sign": "yes"}, "the zinc blende phase's energy over the wurtzite phase's, in meV per formula unit": {"r²SCAN+rVV10": -23.0, "r²SCAN": -22.9, "PBEsol": -20.1, "LDA": -20.8, "HSE06": -23.0, "methods_agree_on_the_sign": "yes"}, "the wurtzite phase's gap, in eV": {"r²SCAN+rVV10": -0.2, "r²SCAN": -0.2, "PBEsol": -0.18, "LDA": -0.15, "HSE06": -0.21, "methods_agree_on_the_sign": "yes"}, "the wurtzite phase's last filled and first empty levels, in eV": {"HSE06": [0.18, -0.03]}}, "phases": {"wurtzite": {"search": "PET-MAD relaxed 51 starts, of which 51 kept this phase, and r²SCAN+rVV10 refined 2.", "r²SCAN+rVV10": {"a_A": 3.225, "c_A": 5.075, "c_over_a": 1.574, "mean_u": 0.3865, "least_and_most_buckling_of_a_column_A": [0.21, 0.69], "volume_per_cation_site_A3": 22.86, "by_element": {"Al": {"coordination": 4.0, "bond_A": 1.909, "bader_charge_e": 2.49}, "Y": {"coordination": 4.0, "bond_A": 2.198, "bader_charge_e": 1.96}, "N": {"coordination": 3.7, "bond_A": 1.925, "bader_charge_e": -2.4}}}, "r²SCAN": {"a_A": 3.229, "c_A": 5.085}, "PBEsol": {"a_A": 3.231, "c_A": 5.074}, "LDA": {"a_A": 3.206, "c_A": 5.032}, "gap_eV": {"r²SCAN+rVV10": 3.68, "r²SCAN": 3.7, "PBEsol": 3.07, "LDA": 3.26, "HSE06": 4.44}}, "layered hexagonal (held flat)": {"r²SCAN+rVV10": {"a_A": 3.402, "c_A": 4.363, "c_over_a": 1.283, "mean_u": 0.5, "least_and_most_buckling_of_a_column_A": [0.0, 0.0], "volume_per_cation_site_A3": 21.86, "by_element": {"Al": {"coordination": 4.3, "bond_A": 1.957, "bader_charge_e": 2.51}, "Y": {"coordination": 4.8, "bond_A": 2.212, "bader_charge_e": 1.96}, "N": {"coordination": 4.1, "bond_A": 1.978, "bader_charge_e": -2.42}}}, "r²SCAN": {"a_A": 3.405, "c_A": 4.373}, "PBEsol": {"a_A": 3.413, "c_A": 4.346}, "LDA": {"a_A": 3.388, "c_A": 4.304}, "gap_eV": {"r²SCAN+rVV10": 2.62, "r²SCAN": 2.65, "PBEsol": 2.16, "LDA": 2.11, "HSE06": 3.37}, "last_filled_and_first_empty_levels'_shifts_from_the_wurtzite_phase_eV": {"HSE06": [0.95, -0.13]}}, "rock salt": {"search": "PET-MAD relaxed 51 starts, of which 51 kept this phase, and r²SCAN+rVV10 refined 3.", "r²SCAN+rVV10": {"a_A": 4.227, "volume_per_cation_site_A3": 18.89, "by_element": {"Al": {"coordination": 5.5, "bond_A": 2.05, "bader_charge_e": 2.52}, "Y": {"coordination": 5.8, "bond_A": 2.259, "bader_charge_e": 1.97}, "N": {"coordination": 5.4, "bond_A": 2.073, "bader_charge_e": -2.43}}}, "r²SCAN": {"a_A": 4.234}, "PBEsol": {"a_A": 4.229}, "LDA": {"a_A": 4.195}, "gap_eV": {"r²SCAN+rVV10": 2.66, "r²SCAN": 2.72, "PBEsol": 2.09, "LDA": 2.06, "HSE06": 3.4}, "last_filled_and_first_empty_levels'_shifts_from_the_wurtzite_phase_eV": {"HSE06": [0.69, -0.35]}}, "zinc blende": {"search": "PET-MAD relaxed 51 starts, of which 51 kept this phase, and r²SCAN+rVV10 refined 2.", "r²SCAN+rVV10": {"a_A": 4.509, "volume_per_cation_site_A3": 22.91, "by_element": {"Al": {"coordination": 4.0, "bond_A": 1.909, "bader_charge_e": 2.48}, "Y": {"coordination": 4.0, "bond_A": 2.203, "bader_charge_e": 1.95}, "N": {"coordination": 3.7, "bond_A": 1.927, "bader_charge_e": -2.39}}}, "r²SCAN": {"a_A": 4.515}, "PBEsol": {"a_A": 4.514}, "LDA": {"a_A": 4.479}, "gap_eV": {"r²SCAN+rVV10": 3.35, "r²SCAN": 3.39, "PBEsol": 2.8, "LDA": 2.81, "HSE06": 4.07}, "last_filled_and_first_empty_levels'_shifts_from_the_wurtzite_phase_eV": {"HSE06": [-0.21, -0.59]}}}, "r²SCAN+rVV10_structure_of_the_wurtzite_phase": {"cell_A": [[9.675, 0.0, 0.0], [0.0, 11.172, 0.0], [0.0, 0.0, 10.151]], "fractional_positions": {"Al": "0.0008 0.9987 0.9954; 0.1608 0.2475 0.9996; 0.9957 0.1648 0.2469; 0.1630 0.4059 0.2484; 0.9963 0.9958 0.5046; 0.1637 0.2561 0.4975; 0.0029 0.1647 0.7501; 0.1637 0.4121 0.7498; 0.0073 0.5000 0.9958; 0.1550 0.7455 0.9905; 0.9967 0.6642 0.2499; 0.0003 0.4989 0.5056; 0.1550 0.7448 0.5132; 0.9981 0.6635 0.7514; 0.1667 0.9181 0.7602; 0.3377 0.0134 0.9996; 0.4978 0.2633 0.9939; 0.3364 0.1840 0.2422; 0.4923 0.4191 0.2454; 0.5001 0.2627 0.5071; 0.3313 0.1723 0.7574; 0.4975 0.4191 0.7500; 0.3228 0.4865 0.9948; 0.5107 0.9215 0.2561; 0.3257 0.4933 0.5071; 0.3242 0.6597 0.7546; 0.4955 0.9194 0.7576; 0.8388 0.2557 0.9905; 0.6772 0.0039 0.5171; 0.8415 0.2500 0.5151; 0.6669 0.1772 0.7431; 0.8366 0.4180 0.7529; 0.6648 0.4998 0.9914; 0.8468 0.7410 0.9992; 0.6684 0.6682 0.2515; 0.8322 0.9075 0.2534; 0.6741 0.4949 0.5074; 0.8416 0.7444 0.4978; 0.6759 0.6629 0.7530; 0.8445 0.9079 0.7460", "Y": "0.1651 0.9239 0.2340; 0.3284 0.0152 0.4982; 0.5009 0.7437 0.9952; 0.3156 0.6514 0.2479; 0.5076 0.7462 0.4980; 0.6831 0.0062 0.9814; 0.6640 0.1602 0.2585; 0.8279 0.4269 0.2437", "N": "0.9714 0.0080 0.1813; 0.1595 0.2424 0.1890; 0.0012 0.1626 0.4417; 0.1598 0.4166 0.4405; 0.0029 0.0001 0.6930; 0.1662 0.2479 0.6878; 0.9998 0.1627 0.9368; 0.1600 0.4070 0.9361; 0.0225 0.5070 0.1837; 0.1393 0.7450 0.1718; 0.0005 0.6607 0.4413; 0.1471 0.9025 0.4517; 0.0022 0.4996 0.6940; 0.1623 0.7514 0.7034; 0.0005 0.6589 0.9351; 0.1716 0.9204 0.9545; 0.3636 0.0208 0.1927; 0.4923 0.2645 0.1791; 0.3359 0.2018 0.4295; 0.5033 0.4249 0.4416; 0.3308 0.0044 0.7141; 0.4943 0.2542 0.6938; 0.3308 0.1766 0.9436; 0.4958 0.4248 0.9343; 0.3241 0.4686 0.1799; 0.5062 0.7578 0.2258; 0.3094 0.6550 0.4656; 0.5223 0.9356 0.4423; 0.3291 0.4944 0.6944; 0.4992 0.7465 0.7255; 0.3073 0.6491 0.9436; 0.4853 0.9292 0.9377; 0.6740 0.9765 0.1939; 0.8469 0.2455 0.1753; 0.6710 0.1725 0.4798; 0.8378 0.4107 0.4636; 0.6721 0.9987 0.7087; 0.8415 0.2520 0.7010; 0.6656 0.1979 0.9309; 0.8377 0.4207 0.9461; 0.6342 0.5168 0.1755; 0.8341 0.7427 0.1910; 0.6955 0.6486 0.4349; 0.8335 0.9138 0.4476; 0.6666 0.4980 0.6950; 0.8355 0.7455 0.6848; 0.6946 0.6569 0.9339; 0.8648 0.8960 0.9283"}}, "run_times": ["one phase's search with PET-MAD, and its r²SCAN+rVV10 relaxations in our DFT code (96 atoms): 159 s on 4 vCPUs (AMD EPYC).", "one phase's search with PET-MAD, and its r²SCAN+rVV10 relaxations in our DFT code, 3 runs (96 atoms): 134 to 220 s each on 8 vCPUs (Intel Xeon).", "one phase's search with PET-MAD, and its r²SCAN+rVV10 relaxations in our DFT code, 2 runs (96 atoms): 75 to 96 s each on 16 vCPUs (AMD EPYC).", "one route's r²SCAN+rVV10 relaxations and elastic bands in our DFT code, with starts and steps from PET-MAD (96 atoms): 403 s on 16 vCPUs (AMD EPYC).", "r²SCAN+rVV10 single points in our DFT code, with a search for lower electronic states and Bader charges (96 atoms): 594 s on 8 vCPUs (AMD EPYC).", "the phases, bands and saddle relaxed again in r²SCAN, in our DFT code, with steps from PET-MAD (96 atoms): 415 s on 8 vCPUs (Intel Xeon).", "r²SCAN single points in our DFT code, with a search for lower electronic states (96 atoms): 320 s on 8 vCPUs (Intel Xeon).", "the phases, bands and saddle relaxed again in PBEsol, in our DFT code, with steps from PET-MAD (96 atoms): 396 s on 8 vCPUs (Intel Xeon).", "PBEsol single points in our DFT code, with a search for lower electronic states (96 atoms): 81 s on 8 vCPUs (Intel Xeon).", "the phases, bands and saddle relaxed again in LDA, in our DFT code, with steps from PET-MAD (96 atoms): 342 s on 8 vCPUs (Intel Xeon).", "LDA single points in our DFT code, with a search for lower electronic states (96 atoms): 100 s on 8 vCPUs (Intel Xeon).", "HSE06 single points in our DFT code, with a search for lower electronic states (96 atoms): 33 s on one H100."]}